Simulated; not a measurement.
{"formula": "RbSmMo2O8", "space_group": "Pbcn", "property": "relaxed structure and formation energy", "method": {"name": "r²SCAN", "program": "our DFT code", "known_error": "On compounds of trivalent lanthanides with 4f in the core in our tests, it missed measured volumes by 1.5% and five formation enthalpies by 0.1 eV per atom on average. Its competing phases and elements may have used any of our builds. Put on one zero, their energies agreed within 0.13 meV per atom in nine of ten, but about one magnetic run in fifty ended in another state."}, "notes": ["The hull is built from a list of measured and predicted phases of these elements, in the same method. Most of those were relaxed by a learned potential and then loosely by DFT, which in a few left the potential's cell as it was.", "A label such as O1 counts that element's sites, in the structure's order.", "The formation energy is relative to bcc Rb, rhombohedral Sm, bcc Mo and O₂ molecules.", "Sm is calculated as trivalent, with its 4f electrons held in the core, so their moment and levels are left out. Its PAW file is pslibrary's, regenerated with an added f projector that was set by agreement with VASP.", "Holding 4f in the core leaves false steps in formation energy from one lanthanide to the next. In our tests against measurement, and relative to La₂O₃, the sesquioxides in plain r²SCAN are bound too weakly by 0.4 eV for each Pr, 0.25 for Nd and 0.1 for Sm, and too strongly by up to 0.1 for Tb to Er and 0.2 for Tm. Gd's and Lu's, with 4f in the valence, are 0.15 and 0.2 too weak on that scale. The steps are smaller in alloys. The energy above the hull mostly cancels these steps. A frozen 4f shell overstates the lanthanides' contraction. In our r²SCAN tests against measured cells, insulators' volumes were typically 2% too large with Pr or Nd and 1 to 2% too small with Dy to Tm, against 0.5% too large with Y, La or Lu. Sm's empty 4f level may really lie below the conduction band, and narrow the gap.", "The gap in r²SCAN is usually too narrow, unless a real 4f level lies inside it."], "values": {"formation_energy_eV_per_atom": -2.631, "energy_above_hull_meV_per_atom": 0, "band_gap_eV": 4.04, "gap_is_direct": true, "least_direct_gap_eV": 4.04, "density_g_per_cm3": 4.6, "volume_Å3_per_atom": 16.72, "magnetic_order_without_4f_moments": "none", "dimensions_of_bonding": 3, "is_polar": false, "nearest_neighbours_Å": {"Mo–O": 1.72, "Sm–O": 2.34, "Rb–O": 2.85}, "neighbours": {"Rb": "10 O (6 at 2.85 to 3.02 and 4 at 3.63 to 3.71 Å) [4 more O at 4.41 to 4.43 Å]", "Sm": "8 O at 2.34 to 2.55 Å [SmO₈ square antiprism]", "Mo": "4 O at 1.72 to 1.84 Å [MoO₄ tetrahedron, angles 104 to 117°]", "O1": "1 Mo at 1.72 Å and 3 Rb (1 at 2.85, 1 at 2.90 and 1 at 3.71 Å)", "O2": "1 Mo at 1.77 Å, 1 Sm at 2.36 Å and 1 Rb at 3.63 Å", "O3": "1 Mo at 1.84 Å and 2 Sm at 2.47 and 2.55 Å", "O4": "1 Mo at 1.78 Å, 1 Sm at 2.34 Å and 1 Rb at 3.02 Å"}, "shortest_distances_of_other_pairs_Å": {"Sm–Mo": 3.71, "Mo–Mo": 3.8, "Rb–Mo": 3.95}, "lowest_mixture_of_other_formulas": [{"formula": "Sm2Mo3O12", "space_group": "C2/c", "share_of_atoms": 0.708, "formation_energy_eV_per_atom": -2.724, "structure_is_from": "the Materials Project"}, {"formula": "Rb2MoO4", "space_group": "C2/m", "share_of_atoms": 0.292, "formation_energy_eV_per_atom": -2.275, "structure_is_from": "the Materials Project"}], "energy_above_that_mixture_meV_per_atom": -39}, "measured": ["Measured at 300 K: a = 5.143 Å, b = 18.819 Å and c = 8.164 Å (Atuchin et al., Materials Letters, 2013; COD 1529268). The relaxed volume is 1.6% larger. In the measured cell, the relaxed fractional coordinates put every atom within 0.13 Å of its measured place.", "Measured: volume 16.46 Å³/atom (300 K, diffraction)."], "structure": {"cell": {"a": 5.142, "b": 19.161, "c": 8.147}, "sites": [["Rb", "4c", 0, 0.2282, 0.25], ["Sm", "4c", 0, 0.9945, 0.25], ["Mo", "8d", 0.0208, 0.4011, 0.5134], ["O", "8d", 0.1017, 0.3174, 0.9783], ["O", "8d", 0.2253, 0.4037, 0.3393], ["O", "8d", 0.2473, 0.4641, 0.0019], ["O", "8d", 0.2369, 0.41, 0.6834]], "relaxed_in": "r²SCAN", "before_relaxation": {"source": "a measured one from the Crystallography Open Database", "space_group": "Pbcn", "cell": {"a": 5.143, "b": 18.819, "c": 8.164}, "sites": [["Rb", "4c", 0, 0.2306, 0.25], ["Sm", "4c", 0, 0.9929, 0.25], ["Mo", "8d", 0.021, 0.4009, 0.518], ["O", "8d", 0.079, 0.315, 0.979], ["O", "8d", 0.235, 0.399, 0.34], ["O", "8d", 0.241, 0.466, 0.008], ["O", "8d", 0.245, 0.411, 0.676]]}}, "notes_on_the_results": {"notes": ["DFT reaches this structure both by itself and after a learned potential has taken the relaxation's first steps. No distortion of lower symmetry was looked for, except any that an order of spins or orbitals brings, so the crystal may be unstable against one.", "Through its 8 O, Sm shares edges with 2 Sm, and corners with 8 Mo. Through its 4 O, Mo shares corners with 4 Sm. That count leaves out Rb.", "Learned potentials relaxed some other structures of this formula and put them higher, and DFT didn't calculate them, so one may still be lower. The nearest are in space groups P4/nnc and C2/c, and are estimated to lie about 10 and 15 meV per atom higher.", "The relaxed crystal is itself among the listed phases, one from the Materials Project, and the Materials Project or the COD lists a sample in its space group.", "No moments survive from a start with parallel spins.", "The band gap is direct, at Γ."]}, "run_times": {"relaxation_and_ground_state": ["The learned potential PET-OMat, first guess at the structure, which DFT may not use (48 atoms): 14 s on 4 vCPUs (AMD EPYC).", "Our DFT code, r²SCAN single point, 3 runs (48 atoms): from 16 s (12 k-points, spin-polarised) to 22 s (48 k-points) on 16 vCPUs (AMD EPYC), summing to 55 s.", "Our DFT code, r²SCAN relaxation, 2 runs (48 atoms): 21 s (12 k-points, 6 steps) and 21 s (8 k-points, 7 steps) on 16 vCPUs (AMD EPYC).", "Our DFT code, r²SCAN single point with band energies, 2 runs (48 atoms, 12 k-points): 13 s (bands at 5 k-points) and 26 s (bands at 36 k-points) on 16 vCPUs (AMD EPYC).", "Together these used 37 vCPU-minutes."]}}